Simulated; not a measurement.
{"material": "MoRh₃ on GaAs(001)", "family": "metallic compounds on III–V and II–VI semiconductors", "design": {"semiconductor": "GaAs", "face": "(001)", "contact": "MoRh3"}, "name": "MoRh₃ on GaAs(001)", "semiconductor": "GaAs", "semiconductor_face": "(001)", "contact": "MoRh3", "contact_structure": "relaxed from COD 1523677", "contact_space_group": "P6_3/mmc", "spin": "none, so any magnetic order is left out", "terminating_element": null, "segregated_element": null, "method": "Periodic cells of alternating semiconductor and contact, each with two interfaces and its own orientation of the contact, which takes the strain. The learned potential PET-MAD chose each cell's endings and arrangement. Our DFT code then relaxed all but the semiconductor's middle in r²SCAN (PAW, 480 eV). A barrier joins r²SCAN's Fermi level to the bulk's HSE06 band edges through the electrostatic potential in that middle, with spin–orbit coupling in the valence edge. It and the interface energy are means of the cell's two interfaces. The interface energy is against the bulk semiconductor and the strained contact, whose strain energy is the learned potential's, at the chemical potentials given, which are in the middle of any range that is left free, and against the pure element for any added atoms. That with no reservoir has each cell at the potentials that favour it least, of those that the two crystals allow. A relaxation has settled once its forces are under 0.12 eV/Å and the next step promises under 0.03 eV, or once they are under 0.35 eV/Å and two steps have gained under 0.03 eV.", "check_against_measurements": {"summary": "This method failed its comparison with measurements on such contacts. Against 47 published barriers of cleanly laid contacts on III–V crystals, nearly all pure metals and two on an antimony-covered face, it was 0.30 eV off (root mean square), and 0.19 eV too low on average. The difference between two contacts on one crystal was 0.22 eV off, which is worse than the 0.17 eV of predicting none, though the difference between two semiconductors under one metal did beat that. These compounds, the ordered alloys and interface energies are unchecked. So these values are this method's, and aren't known to be a real contact's.", "properties": {}}, "notes": ["arsenic's chemical potential is against its layers as r²SCAN relaxed them, which lie much further apart than in grey arsenic", "every interface is clean and at 0 K; the search lets the outer 3 to 4 Å of each crystal mix, which for a reactive metal can take up most or all of the contact, as that may be only 11 Å thick", "the search is short and can miss the lowest arrangement, and the barriers have no image lowering or band bending", "the k-mesh is shifted to leave out the zone's centre, so states at a band's very edge aren't sampled; a negative barrier means that the Fermi level lies in the band, and its size is rough", "VASP supplied the band edges' small steps from the k-mesh to the true extrema, and the spin–orbit shift"], "caution": "Some of these results are doubtful; see the notes after them.", "electron_barrier_eV": 0.64, "hole_barrier_eV": 0.58, "hse06_band_gap_eV": 1.23, "interface_energy_J_per_m2": 0.63, "interface_energy_with_no_reservoir_J_per_m2": 1.07, "values_are": "means over the cells", "cells_without_a_result": 0, "barrier_standard_error_eV": 0.1, "barrier_standard_error_is": "from the 0.14 eV by which such a contact's cells usually scatter", "chemical_potentials_against_the_elements_eV": {"Ga": -0.45, "As": -0.45, "Mo": -0.52, "Rh": -0.17}, "cells": [{"contact_face": "(10-10)", "contact_strains_percent": [3.8, -1.9], "area_angstrom2": 96.5, "formula": "As40Ga50Mo16Rh64", "electron_barrier_eV": 0.64, "hole_barrier_eV": 0.59, "interface_energy_J_per_m2": 0.6, "rough_electron_barriers_at_the_semiconductors_upper_and_lower_faces_from_the_field_in_its_middle_eV": [0.7, 0.58], "depth_of_the_deepest_atom_whose_bonding_differs_from_the_bulks_angstrom": 5.7, "k_mesh": [6, 2, 1], "largest_force_eV_per_angstrom": 0.104, "relaxation_settled": true, "thickest_mixed_layer_angstrom": 0.4, "contact_atoms": 80, "contact_atoms_over_3.6_angstrom_from_the_semiconductors": 32, "structure_from_the_learned_potential": {"lattice_angstrom": [[4.01, 4.01, 0.0], [-12.029, 12.029, 0.0], [3.191, -1.674, 31.825]], "species": ["Rh", "Rh", "Rh", "Rh", "Mo", "Mo", "Mo", "Mo", "Rh", "Rh", "Rh", "Rh", "Rh", "Rh", "Rh", "Rh", "Rh", "Rh", "Rh", "Rh", "Rh", "Rh", "Ga", "Ga", "Ga", "Ga", "Ga", "Ga", "Ga", "Ga", "Rh", "Rh", "As", "As", "As", "As", "As", "As", "Ga", "Ga", "Ga", "Ga", "Ga", "Ga", "As", "As", "As", "As", "As", "As", "Ga", "Ga", "Ga", "Ga", "Ga", "Ga", "As", "As", "As", "As", "As", "As", "Ga", "Ga", "Ga", "Ga", "Ga", "Ga", "As", "As", "As", "As", "As", "As", "Ga", "Ga", "Ga", "Ga", "Ga", "Ga", "As", "As", "As", "As", "As", "As", "Ga", "Ga", "Ga", "Ga", "Ga", "Ga", "As", "As", "As", "As", "As", "As", "Ga", "Ga", "Ga", "As", "Ga", "Ga", "As", "As", "Rh", "Ga", "Ga", "Ga", "Ga", "Ga", "Rh", "As", "Ga", "Rh", "Ga", "Rh", "Rh", "Rh", "Rh", "Rh", "Rh", "Rh", "Rh", "Rh", "Rh", "Rh", "Rh", "Rh", "Mo", "Mo", "Mo", "Mo", "Rh", "Rh", "Rh", "Rh", "Mo", "Mo", "Mo", "Mo", "Rh", "Rh", "Rh", "Rh", "Rh", "Rh", "Rh", "Rh", "Rh", "Rh", "Rh", "Rh", "Rh", "Rh", "Rh", "Rh", "Rh", "Rh", "Rh", "Rh", "Rh", "Rh", "Rh", "Rh", "Mo", "Mo", "Mo", "Mo"], "cartesian_positions_angstrom": [[-0.989, 3.002, -13.33], [-7.025, 9.018, -13.33], [-10.02, 12.023, -13.345], [-4.007, 6.01, -13.292], [-8.018, 14.028, -13.316], [-2.004, 8.013, -13.292], [-4.995, 11.046, -13.306], [0.987, 4.982, -13.308], [1.519, 2.5, -12.688], [-2.512, 10.524, -12.669], [-1.493, 5.504, -12.669], [-5.526, 13.527, -12.685], [-4.544, 8.561, -12.604], [0.539, 7.468, -12.602], [3.448, 4.503, -12.612], [-7.454, 11.523, -12.605], [0.056, 4.044, -10.974], [-4.058, 11.983, -10.972], [-10.986, 11.055, -10.92], [-2.974, 7.039, -10.903], [-9.065, 12.99, -10.92], [-1.036, 8.988, -10.901], [0.476, 1.556, -10.564], [-8.498, 10.462, -10.558], [-5.468, 7.394, -10.526], [-2.548, 4.627, -10.524], [-3.536, 9.56, -10.5], [-0.473, 6.47, -10.501], [2.597, 3.351, -10.459], [-6.605, 12.678, -10.454], [-6.037, 10.011, -10.374], [-1.981, 2.009, -10.376], [-2.001, 8.013, -8.739], [-10.017, 12.022, -8.728], [-6.049, 8.43, -8.439], [-1.974, 3.589, -8.438], [-5.997, 11.568, -8.422], [1.983, 4.458, -8.428], [-3.968, 8.085, -7.152], [-0.042, 7.943, -7.149], [-11.968, 12.101, -7.146], [-8.08, 11.946, -7.137], [-8.023, 8.006, -7.05], [0.003, 4.012, -7.05], [-8.058, 10.007, -5.645], [-8.019, 14.029, -5.764], [-4.009, 6.008, -5.768], [-3.969, 10.018, -5.647], [0.04, 2.01, -5.648], [-0.039, 6.011, -5.646], [-6.015, 6.015, -4.253], [-6.015, 10.024, -4.253], [-2.005, 2.005, -4.253], [-2.005, 6.015, -4.253], [-10.024, 10.024, -4.253], [-10.024, 14.034, -4.253], [-6.015, 8.019, -2.835], [-6.015, 12.029, -2.835], [-2.005, 4.01, -2.835], [-2.005, 8.019, -2.835], [-10.024, 12.029, -2.835], [2.005, 4.01, -2.835], [-4.01, 4.01, -1.418], [-4.01, 8.019, -1.418], [0.0, 0.0, -1.418], [0.0, 4.01, -1.418], [-8.019, 8.019, -1.418], [-8.019, 12.029, -1.418], [-4.01, 6.015, 0.0], [-4.01, 10.024, 0.0], [0.0, 2.005, 0.0], [0.0, 6.015, 0.0], [-8.019, 10.024, 0.0], [-8.019, 14.034, 0.0], [-2.005, 2.005, 1.418], [-2.005, 6.015, 1.418], [-10.024, 10.024, 1.418], [2.005, 2.005, 1.418], [-6.015, 6.015, 1.418], [-6.015, 10.024, 1.418], [-2.005, 4.01, 2.835], [-2.005, 8.019, 2.835], [-10.024, 12.029, 2.835], [2.005, 4.01, 2.835], [-6.015, 8.019, 2.835], [-6.015, 12.029, 2.835], [0.0, 0.0, 4.253], [0.0, 4.01, 4.253], [-8.019, 8.019, 4.253], [-8.019, 12.029, 4.253], [-4.01, 4.01, 4.253], [-4.01, 8.019, 4.253], [-0.058, 1.974, 5.698], [-0.025, 5.923, 5.774], [-8.155, 9.923, 5.732], [-7.988, 14.107, 5.673], [-4.011, 6.109, 5.702], [-4.038, 10.022, 5.708], [-6.095, 6.654, 7.09], [1.922, 2.429, 7.065], [2.036, 5.311, 7.108], [-6.106, 9.34, 7.096], [-2.1, 5.913, 7.351], [-6.165, 13.884, 7.398], [-0.704, 8.183, 7.693], [-8.834, 12.207, 7.68], [1.726, 3.902, 9.144], [-4.783, 12.312, 9.341], [1.172, 6.388, 9.382], [-7.845, 15.398, 9.384], [-1.929, 9.431, 9.418], [-6.805, 10.4, 9.355], [-6.304, 7.89, 9.37], [-0.75, 4.263, 9.436], [-3.834, 7.396, 9.456], [-7.279, 12.843, 9.504], [-9.947, 13.446, 9.506], [-3.222, 4.844, 9.534], [-9.339, 10.827, 9.69], [-1.321, 6.862, 9.716], [-0.37, 1.826, 9.813], [-4.312, 9.889, 9.865], [0.228, 5.305, 11.436], [-8.823, 14.399, 11.475], [-4.837, 6.301, 11.477], [-7.829, 9.326, 11.466], [-1.837, 3.36, 11.513], [-5.846, 11.392, 11.515], [-10.85, 12.326, 11.543], [-2.797, 8.345, 11.564], [-3.327, 10.853, 12.179], [2.71, 4.861, 12.203], [-6.338, 13.853, 12.206], [-0.32, 7.832, 12.215], [-8.344, 11.85, 12.183], [-5.336, 8.839, 12.191], [-2.302, 5.844, 12.206], [0.678, 2.815, 12.216], [-6.839, 10.342, 13.757], [-9.833, 13.362, 13.776], [-0.81, 4.346, 13.788], [-3.828, 7.331, 13.78], [-4.814, 12.362, 13.81], [-7.852, 15.348, 13.837], [1.179, 6.329, 13.827], [-1.798, 9.367, 13.836], [-7.346, 12.837, 14.541], [1.67, 3.818, 14.56], [-1.322, 6.836, 14.549], [-4.329, 9.839, 14.525], [-9.332, 10.864, 14.535], [-0.314, 1.836, 14.542], [-3.302, 4.842, 14.561], [-6.308, 7.862, 14.555], [-5.85, 11.337, 16.124], [-8.845, 14.351, 16.157], [0.176, 5.318, 16.156], [-2.84, 8.324, 16.136], [-7.812, 9.36, 16.131], [-10.82, 12.379, 16.138], [-1.803, 3.355, 16.155], [-4.816, 6.346, 16.161], [-6.316, 13.868, 16.854], [2.706, 4.855, 16.88], [-0.325, 7.825, 16.882], [-3.341, 10.837, 16.858], [-8.349, 11.842, 16.92], [0.678, 2.828, 16.936], [-2.31, 5.848, 16.937], [-5.317, 8.859, 16.918]]}, "structure_relaxed_in_r2scan": {"lattice_angstrom": [[4.01, 4.01, 0.0], [-12.029, 12.029, 0.0], [3.161, -1.695, 31.755]], "species": ["Rh", "Rh", "Rh", "Rh", "Mo", "Mo", "Mo", "Mo", "Rh", "Rh", "Rh", "Rh", "Rh", "Rh", "Rh", "Rh", "Rh", "Rh", "Rh", "Rh", "Rh", "Rh", "Ga", "Ga", "Ga", "Ga", "Ga", "Ga", "Ga", "Ga", "Rh", "Rh", "As", "As", "As", "As", "As", "As", "Ga", "Ga", "Ga", "Ga", "Ga", "Ga", "As", "As", "As", "As", "As", "As", "Ga", "Ga", "Ga", "Ga", "Ga", "Ga", "As", "As", "As", "As", "As", "As", "Ga", "Ga", "Ga", "Ga", "Ga", "Ga", "As", "As", "As", "As", "As", "As", "Ga", "Ga", "Ga", "Ga", "Ga", "Ga", "As", "As", "As", "As", "As", "As", "Ga", "Ga", "Ga", "Ga", "Ga", "Ga", "As", "As", "As", "As", "As", "As", "Ga", "Ga", "Ga", "As", "Ga", "Ga", "As", "As", "Rh", "Ga", "Ga", "Ga", "Ga", "Ga", "Rh", "As", "Ga", "Rh", "Ga", "Rh", "Rh", "Rh", "Rh", "Rh", "Rh", "Rh", "Rh", "Rh", "Rh", "Rh", "Rh", "Rh", "Mo", "Mo", "Mo", "Mo", "Rh", "Rh", "Rh", "Rh", "Mo", "Mo", "Mo", "Mo", "Rh", "Rh", "Rh", "Rh", "Rh", "Rh", "Rh", "Rh", "Rh", "Rh", "Rh", "Rh", "Rh", "Rh", "Rh", "Rh", "Rh", "Rh", "Rh", "Rh", "Rh", "Rh", "Rh", "Rh", "Mo", "Mo", "Mo", "Mo"], "cartesian_positions_angstrom": [[-0.96, 3.006, -13.253], [-7.057, 9.013, -13.271], [-10.023, 12.024, -13.262], [-4.006, 6.013, -13.213], [-8.018, 14.028, -13.291], [-2.003, 8.015, -13.239], [-5.008, 11.025, -13.306], [1.003, 5.003, -13.29], [1.528, 2.515, -12.647], [-2.518, 10.543, -12.632], [-1.488, 5.488, -12.618], [-5.534, 13.514, -12.658], [-4.57, 8.566, -12.574], [0.566, 7.47, -12.56], [3.456, 4.493, -12.581], [-7.462, 11.531, -12.589], [0.079, 4.044, -10.927], [-4.08, 11.988, -10.943], [-10.98, 11.05, -10.885], [-2.962, 7.052, -10.893], [-9.06, 12.99, -10.888], [-1.05, 8.986, -10.89], [0.476, 1.548, -10.566], [-8.492, 10.469, -10.573], [-5.453, 7.388, -10.499], [-2.571, 4.642, -10.487], [-3.522, 9.544, -10.491], [-0.487, 6.492, -10.481], [2.611, 3.353, -10.432], [-6.608, 12.667, -10.44], [-6.025, 9.994, -10.379], [-1.991, 2.03, -10.372], [-2.001, 8.018, -8.704], [-10.027, 12.028, -8.728], [-6.053, 8.476, -8.414], [-1.966, 3.554, -8.411], [-5.982, 11.503, -8.408], [1.968, 4.521, -8.413], [-3.963, 8.091, -7.147], [-0.044, 7.946, -7.144], [-11.965, 12.105, -7.152], [-8.088, 11.948, -7.152], [-8.021, 8.004, -7.051], [-0.0, 4.022, -7.048], [-8.06, 10.009, -5.644], [-8.02, 14.032, -5.765], [-4.009, 6.014, -5.758], [-3.97, 10.023, -5.635], [0.04, 2.016, -5.644], [-0.039, 6.013, -5.634], [-6.015, 6.015, -4.253], [-6.015, 10.024, -4.253], [-2.005, 2.005, -4.253], [-2.005, 6.015, -4.253], [-10.024, 10.024, -4.253], [-10.024, 14.034, -4.253], [-6.015, 8.019, -2.835], [-6.015, 12.029, -2.835], [-2.005, 4.01, -2.835], [-2.005, 8.019, -2.835], [-10.024, 12.029, -2.835], [2.005, 4.01, -2.835], [-4.01, 4.01, -1.418], [-4.01, 8.019, -1.418], [0.0, 0.0, -1.418], [0.0, 4.01, -1.418], [-8.019, 8.019, -1.418], [-8.019, 12.029, -1.418], [-4.01, 6.015, 0.0], [-4.01, 10.024, 0.0], [0.0, 2.005, 0.0], [0.0, 6.015, 0.0], [-8.019, 10.024, 0.0], [-8.019, 14.034, 0.0], [-2.005, 2.005, 1.418], [-2.005, 6.015, 1.418], [-10.024, 10.024, 1.418], [2.005, 2.005, 1.418], [-6.015, 6.015, 1.418], [-6.015, 10.024, 1.418], [-2.005, 4.01, 2.835], [-2.005, 8.019, 2.835], [-10.024, 12.029, 2.835], [2.005, 4.01, 2.835], [-6.015, 8.019, 2.835], [-6.015, 12.029, 2.835], [0.0, 0.0, 4.253], [0.0, 4.01, 4.253], [-8.019, 8.019, 4.253], [-8.019, 12.029, 4.253], [-4.01, 4.01, 4.253], [-4.01, 8.019, 4.253], [-0.046, 1.978, 5.685], [-0.024, 5.932, 5.758], [-8.132, 9.949, 5.708], [-7.952, 14.11, 5.683], [-4.0, 6.113, 5.723], [-3.96, 10.053, 5.687], [-6.07, 6.812, 7.171], [1.958, 2.359, 7.054], [2.031, 5.295, 7.062], [-6.037, 9.404, 7.018], [-2.085, 5.913, 7.344], [-6.155, 13.878, 7.447], [-0.853, 8.206, 7.713], [-8.816, 12.172, 7.694], [1.684, 3.898, 9.057], [-4.829, 12.293, 9.364], [1.177, 6.341, 9.373], [-7.893, 15.383, 9.418], [-2.042, 9.396, 9.395], [-6.87, 10.332, 9.361], [-6.411, 7.795, 9.68], [-0.773, 4.235, 9.463], [-3.893, 7.327, 9.454], [-7.307, 12.816, 9.57], [-9.962, 13.426, 9.49], [-3.201, 4.774, 9.446], [-9.38, 10.818, 9.736], [-1.306, 6.804, 9.767], [-0.37, 1.817, 9.861], [-4.437, 9.809, 9.823], [0.233, 5.257, 11.448], [-8.894, 14.403, 11.486], [-4.831, 6.245, 11.478], [-7.873, 9.318, 11.508], [-1.891, 3.342, 11.524], [-5.884, 11.35, 11.518], [-10.871, 12.331, 11.551], [-2.857, 8.314, 11.531], [-3.364, 10.824, 12.143], [2.698, 4.85, 12.234], [-6.38, 13.832, 12.18], [-0.373, 7.785, 12.204], [-8.373, 11.838, 12.153], [-5.374, 8.806, 12.152], [-2.301, 5.84, 12.161], [0.614, 2.778, 12.216], [-6.866, 10.321, 13.754], [-9.865, 13.338, 13.778], [-0.846, 4.319, 13.797], [-3.856, 7.304, 13.754], [-4.863, 12.331, 13.79], [-7.872, 15.334, 13.828], [1.149, 6.306, 13.808], [-1.854, 9.327, 13.805], [-7.383, 12.825, 14.517], [1.644, 3.797, 14.536], [-1.353, 6.812, 14.529], [-4.368, 9.813, 14.512], [-9.361, 10.842, 14.518], [-0.354, 1.812, 14.547], [-3.342, 4.821, 14.52], [-6.349, 7.825, 14.508], [-5.878, 11.32, 16.12], [-8.867, 14.346, 16.146], [0.132, 5.288, 16.147], [-2.869, 8.301, 16.134], [-7.843, 9.335, 16.121], [-10.85, 12.36, 16.149], [-1.825, 3.345, 16.147], [-4.855, 6.309, 16.129], [-6.348, 13.85, 16.835], [2.66, 4.842, 16.865], [-0.34, 7.8, 16.856], [-3.364, 10.816, 16.824], [-8.367, 11.82, 16.88], [0.664, 2.808, 16.928], [-2.356, 5.825, 16.913], [-5.356, 8.837, 16.867]]}}, {"contact_face": "(10-10)", "contact_strains_percent": [5.8, -3.7], "area_angstrom2": 96.5, "formula": "As48Ga48Mo24Rh90", "electron_barrier_eV": 0.65, "hole_barrier_eV": 0.57, "interface_energy_J_per_m2": 0.67, "rough_electron_barriers_at_the_semiconductors_upper_and_lower_faces_from_the_field_in_its_middle_eV": [0.51, 0.8], "depth_of_the_deepest_atom_whose_bonding_differs_from_the_bulks_angstrom": 4.2, "k_mesh": [4, 4, 1], "largest_force_eV_per_angstrom": 0.066, "relaxation_settled": true, "thickest_mixed_layer_angstrom": 2.2, "contact_atoms": 114, "contact_atoms_over_3.6_angstrom_from_the_semiconductors": 71, "structure_from_the_learned_potential": {"lattice_angstrom": [[4.01, 8.019, 0.0], [-8.019, 8.019, 0.0], [-0.468, 2.77, 38.729]], "species": ["Rh", "Rh", "Rh", "Mo", "Rh", "Mo", "Mo", "Mo", "Rh", "Rh", "Rh", "Rh", "Rh", "Rh", "Rh", "Rh", "As", "Rh", "Rh", "Rh", "Rh", "Rh", "Rh", "Rh", "As", "As", "As", "As", "As", "Ga", "Rh", "Rh", "Ga", "Ga", "Ga", "Ga", "Ga", "As", "As", "As", "As", "As", "As", "Ga", "Ga", "Ga", "Ga", "Ga", "Ga", "As", "As", "As", "As", "As", "As", "Ga", "Ga", "Ga", "Ga", "Ga", "Ga", "As", "As", "As", "As", "As", "As", "Ga", "Ga", "Ga", "Ga", "Ga", "Ga", "As", "As", "As", "As", "As", "As", "Ga", "Ga", "Ga", "Ga", "Ga", "Ga", "As", "As", "As", "As", "As", "As", "Ga", "Ga", "Ga", "Ga", "Ga", "Ga", "As", "As", "As", "As", "As", "As", "Ga", "Ga", "Ga", "Ga", "Ga", "Ga", "As", "As", "As", "As", "As", "As", "Rh", "Ga", "Ga", "Ga", "Ga", "Ga", "Ga", "Rh", "Rh", "Rh", "Rh", "Rh", "Rh", "Rh", "Rh", "Rh", "Rh", "Rh", "Rh", "Rh", "Rh", "Rh", "Rh", "Mo", "Mo", "Mo", "Mo", "Rh", "Rh", "Rh", "Rh", "Rh", "Rh", "Rh", "Rh", "Mo", "Mo", "Mo", "Mo", "Rh", "Rh", "Rh", "Rh", "Rh", "Rh", "Rh", "Rh", "Rh", "Rh", "Rh", "Rh", "Rh", "Rh", "Rh", "Rh", "Mo", "Mo", "Mo", "Mo", "Rh", "Rh", "Rh", "Rh", "Rh", "Rh", "Rh", "Rh", "Mo", "Mo", "Mo", "Mo", "Rh", "Rh", "Rh", "Rh", "Rh", "Rh", "Rh", "Rh", "Rh", "Rh", "Rh", "Rh", "Rh", "Rh", "Rh", "Rh", "Mo", "Mo", "Mo", "Mo", "Rh", "Rh", "Rh", "Rh"], "cartesian_positions_angstrom": [[-4.561, 9.159, -14.618], [-2.577, 13.136, -14.614], [0.384, 7.063, -14.598], [-2.062, 8.064, -14.613], [-1.583, 3.11, -14.561], [2.908, 6.171, -14.564], [0.97, 2.105, -14.526], [-0.098, 12.098, -14.52], [0.152, 9.591, -13.893], [0.636, 4.515, -13.813], [-6.805, 7.586, -13.81], [-4.791, 11.776, -13.82], [-2.369, 10.588, -13.799], [-4.334, 6.624, -13.756], [2.721, 8.642, -13.694], [-1.837, 5.601, -13.57], [-3.5, 8.533, -12.254], [1.541, 6.542, -12.256], [-1.49, 12.633, -12.243], [-5.611, 9.801, -12.22], [-2.844, 3.375, -12.174], [-1.098, 7.836, -12.152], [-3.907, 13.894, -11.831], [-0.203, 2.684, -11.838], [1.165, 8.835, -11.772], [-7.65, 8.365, -11.73], [-3.789, 11.515, -11.634], [-0.302, 5.162, -11.612], [-3.465, 5.6, -11.523], [-0.951, 10.377, -11.489], [-5.427, 7.24, -11.293], [-2.77, 9.867, -10.13], [2.402, 6.085, -9.997], [-6.437, 10.399, -9.981], [-1.613, 2.187, -9.888], [-2.46, 13.662, -9.815], [-1.81, 6.023, -9.701], [-5.933, 8.1, -8.746], [-1.938, 8.152, -8.596], [2.138, 8.094, -8.546], [-2.168, 11.682, -8.496], [1.961, 4.188, -8.436], [-2.052, 4.014, -8.359], [-3.992, 8.005, -7.188], [-7.911, 8.002, -7.154], [0.08, 8.076, -7.154], [-0.123, 11.984, -7.072], [-0.021, 4.056, -6.993], [-4.073, 11.975, -7.006], [0.034, 1.984, -5.68], [0.001, 6.085, -5.666], [0.002, 10.011, -5.654], [-4.04, 6.015, -5.717], [-4.028, 9.957, -5.66], [-3.992, 14.037, -5.679], [-6.015, 6.015, -4.253], [-6.015, 10.024, -4.253], [2.005, 6.015, -4.253], [-2.005, 2.005, -4.253], [-2.005, 6.015, -4.253], [-2.005, 10.024, -4.253], [-6.015, 8.019, -2.835], [2.005, 4.01, -2.835], [2.005, 8.019, -2.835], [-2.005, 4.01, -2.835], [-2.005, 8.019, -2.835], [-2.005, 12.029, -2.835], [-4.01, 4.01, -1.418], [-4.01, 8.019, -1.418], [-4.01, 12.029, -1.418], [0.0, 0.0, -1.418], [0.0, 4.01, -1.418], [0.0, 8.019, -1.418], [-4.01, 6.015, 0.0], [-4.01, 10.024, 0.0], [-4.01, 14.034, 0.0], [0.0, 2.005, 0.0], [0.0, 6.015, 0.0], [0.0, 10.024, 0.0], [-2.005, 2.005, 1.418], [-2.005, 6.015, 1.418], [-2.005, 10.024, 1.418], [-6.015, 6.015, 1.418], [-6.015, 10.024, 1.418], [2.005, 6.015, 1.418], [-2.005, 4.01, 2.835], [-2.005, 8.019, 2.835], [-2.005, 12.029, 2.835], [-6.015, 8.019, 2.835], [2.005, 4.01, 2.835], [2.005, 8.019, 2.835], [0.0, 0.0, 4.253], [0.0, 4.01, 4.253], [0.0, 8.019, 4.253], [-4.01, 4.01, 4.253], [-4.01, 8.019, 4.253], [-4.01, 12.029, 4.253], [-0.072, 1.977, 5.691], [-0.021, 6.018, 5.669], [0.043, 10.004, 5.697], [-3.978, 6.024, 5.686], [-3.966, 10.03, 5.698], [-4.015, 14.052, 5.69], [-6.042, 10.039, 6.984], [-5.995, 6.178, 7.067], [-1.99, 5.999, 7.128], [1.976, 6.044, 7.083], [-1.94, 10.145, 7.13], [1.994, 9.807, 7.234], [1.674, 3.985, 8.364], [-1.953, 12.235, 8.573], [-5.776, 8.196, 8.553], [-1.442, 8.113, 8.723], [-2.527, 3.756, 8.739], [2.056, 7.788, 8.809], [-2.033, 5.922, 9.57], [-7.47, 7.818, 10.213], [0.248, 4.886, 10.227], [-4.388, 6.836, 10.271], [-4.951, 11.979, 10.298], [-2.674, 10.693, 10.394], [0.197, 9.904, 10.407], [-0.298, 12.305, 10.366], [0.226, 7.483, 10.419], [-2.803, 13.34, 10.802], [-4.824, 9.362, 10.806], [2.642, 6.407, 10.861], [0.714, 2.347, 10.916], [-2.303, 8.328, 10.92], [-1.764, 3.379, 10.956], [-5.832, 7.361, 12.399], [-0.756, 5.496, 12.434], [1.696, 4.393, 12.448], [-1.269, 10.404, 12.454], [-3.339, 6.261, 12.441], [-0.329, 0.38, 12.477], [1.255, 9.362, 12.506], [-3.821, 11.376, 12.512], [-6.076, 9.87, 13.126], [-4.059, 13.902, 13.115], [-1.04, 7.907, 13.175], [-3.052, 3.853, 13.18], [-1.564, 12.89, 13.186], [1.464, 6.881, 13.221], [-3.574, 8.839, 13.215], [-0.536, 2.894, 13.236], [-5.078, 11.883, 14.784], [-7.06, 7.877, 14.757], [-0.041, 9.885, 14.777], [-2.048, 5.877, 14.77], [-2.561, 10.876, 14.741], [-4.569, 6.861, 14.697], [2.469, 8.884, 14.779], [0.443, 4.889, 14.734], [-2.816, 13.37, 15.558], [-4.818, 9.358, 15.575], [-1.81, 3.363, 15.559], [0.198, 7.368, 15.577], [-4.305, 4.388, 15.56], [-2.292, 8.392, 15.551], [0.721, 2.383, 15.587], [2.714, 6.388, 15.578], [-1.287, 10.391, 17.104], [-3.298, 6.385, 17.096], [-0.283, 0.373, 17.11], [1.716, 4.38, 17.12], [-3.818, 11.371, 17.103], [-5.827, 7.363, 17.103], [1.195, 9.38, 17.114], [-0.812, 5.363, 17.106], [-1.555, 12.889, 17.902], [-3.563, 8.875, 17.91], [-0.546, 2.87, 17.918], [1.453, 6.879, 17.911], [-3.055, 3.875, 17.914], [-1.058, 7.875, 17.917], [-6.06, 9.879, 17.921], [-4.06, 13.891, 17.9], [-2.553, 10.876, 19.45], [-4.558, 6.869, 19.46], [2.454, 8.884, 19.458], [0.451, 4.878, 19.462], [-0.052, 9.881, 19.444], [-2.058, 5.872, 19.458], [-7.069, 7.875, 19.453], [-5.062, 11.89, 19.449], [-4.317, 4.349, 20.268], [-2.323, 8.361, 20.268], [0.695, 2.361, 20.262], [2.698, 6.367, 20.255], [-1.786, 3.381, 20.269], [0.199, 7.396, 20.274], [-4.794, 9.389, 20.265], [-2.798, 13.398, 20.242], [1.214, 9.402, 21.817], [-0.791, 5.387, 21.818], [-5.807, 7.387, 21.795], [-3.8, 11.389, 21.791], [-1.326, 10.36, 21.805], [-3.317, 6.35, 21.819], [-0.309, 0.358, 21.793], [1.697, 4.365, 21.804], [-3.048, 3.862, 22.633], [-1.071, 7.859, 22.667], [-6.034, 9.89, 22.603], [-4.058, 13.913, 22.631], [-0.534, 2.88, 22.627], [1.452, 6.884, 22.585], [-3.562, 8.853, 22.653], [-1.575, 12.886, 22.569]]}, "structure_relaxed_in_r2scan": {"lattice_angstrom": [[4.01, 8.019, 0.0], [-8.019, 8.019, 0.0], [-0.473, 2.777, 38.713]], "species": ["Rh", "Rh", "Rh", "Mo", "Rh", "Mo", "Mo", "Mo", "Rh", "Rh", "Rh", "Rh", "Rh", "Rh", "Rh", "Rh", "As", "Rh", "Rh", "Rh", "Rh", "Rh", "Rh", "Rh", "As", "As", "As", "As", "As", "Ga", "Rh", "Rh", "Ga", "Ga", "Ga", "Ga", "Ga", "As", "As", "As", "As", "As", "As", "Ga", "Ga", "Ga", "Ga", "Ga", "Ga", "As", "As", "As", "As", "As", "As", "Ga", "Ga", "Ga", "Ga", "Ga", "Ga", "As", "As", "As", "As", "As", "As", "Ga", "Ga", "Ga", "Ga", "Ga", "Ga", "As", "As", "As", "As", "As", "As", "Ga", "Ga", "Ga", "Ga", "Ga", "Ga", "As", "As", "As", "As", "As", "As", "Ga", "Ga", "Ga", "Ga", "Ga", "Ga", "As", "As", "As", "As", "As", "As", "Ga", "Ga", "Ga", "Ga", "Ga", "Ga", "As", "As", "As", "As", "As", "As", "Rh", "Ga", "Ga", "Ga", "Ga", "Ga", "Ga", "Rh", "Rh", "Rh", "Rh", "Rh", "Rh", "Rh", "Rh", "Rh", "Rh", "Rh", "Rh", "Rh", "Rh", "Rh", "Rh", "Mo", "Mo", "Mo", "Mo", "Rh", "Rh", "Rh", "Rh", "Rh", "Rh", "Rh", "Rh", "Mo", "Mo", "Mo", "Mo", "Rh", "Rh", "Rh", "Rh", "Rh", "Rh", "Rh", "Rh", "Rh", "Rh", "Rh", "Rh", "Rh", "Rh", "Rh", "Rh", "Mo", "Mo", "Mo", "Mo", "Rh", "Rh", "Rh", "Rh", "Rh", "Rh", "Rh", "Rh", "Mo", "Mo", "Mo", "Mo", "Rh", "Rh", "Rh", "Rh", "Rh", "Rh", "Rh", "Rh", "Rh", "Rh", "Rh", "Rh", "Rh", "Rh", "Rh", "Rh", "Mo", "Mo", "Mo", "Mo", "Rh", "Rh", "Rh", "Rh"], "cartesian_positions_angstrom": [[-4.588, 9.15, -14.612], [-2.561, 13.116, -14.618], [0.38, 7.055, -14.613], [-2.056, 8.07, -14.61], [-1.586, 3.121, -14.557], [2.896, 6.156, -14.531], [0.985, 2.117, -14.487], [-0.078, 12.107, -14.505], [0.175, 9.616, -13.875], [0.639, 4.523, -13.793], [-6.796, 7.563, -13.809], [-4.799, 11.772, -13.815], [-2.385, 10.563, -13.775], [-4.314, 6.637, -13.758], [2.724, 8.632, -13.682], [-1.813, 5.629, -13.562], [-3.502, 8.526, -12.265], [1.496, 6.555, -12.252], [-1.481, 12.614, -12.25], [-5.578, 9.815, -12.175], [-2.821, 3.402, -12.167], [-1.084, 7.897, -12.193], [-3.92, 13.878, -11.879], [-0.189, 2.667, -11.838], [1.19, 8.871, -11.762], [-7.606, 8.372, -11.762], [-3.765, 11.507, -11.646], [-0.318, 5.131, -11.58], [-3.461, 5.628, -11.514], [-0.901, 10.399, -11.433], [-5.438, 7.228, -11.302], [-2.744, 9.903, -10.105], [2.409, 6.09, -10.015], [-6.467, 10.364, -9.941], [-1.582, 2.17, -9.848], [-2.49, 13.679, -9.826], [-1.839, 5.998, -9.698], [-5.946, 8.11, -8.734], [-1.952, 8.134, -8.585], [2.131, 8.084, -8.523], [-2.162, 11.707, -8.499], [1.964, 4.196, -8.444], [-2.049, 4.01, -8.323], [-3.997, 8.015, -7.188], [-7.905, 7.996, -7.142], [0.06, 8.068, -7.157], [-0.139, 11.983, -7.069], [-0.005, 4.053, -6.984], [-4.069, 11.978, -7.013], [0.031, 1.982, -5.672], [-0.001, 6.087, -5.66], [0.001, 10.006, -5.652], [-4.04, 6.017, -5.711], [-4.028, 9.962, -5.651], [-3.996, 14.033, -5.668], [-6.015, 6.015, -4.253], [-6.015, 10.024, -4.253], [2.005, 6.015, -4.253], [-2.005, 2.005, -4.253], [-2.005, 6.015, -4.253], [-2.005, 10.024, -4.253], [-6.015, 8.019, -2.835], [2.005, 4.01, -2.835], [2.005, 8.019, -2.835], [-2.005, 4.01, -2.835], [-2.005, 8.019, -2.835], [-2.005, 12.029, -2.835], [-4.01, 4.01, -1.418], [-4.01, 8.019, -1.418], [-4.01, 12.029, -1.418], [0.0, 0.0, -1.418], [0.0, 4.01, -1.418], [0.0, 8.019, -1.418], [-4.01, 6.015, 0.0], [-4.01, 10.024, 0.0], [-4.01, 14.034, 0.0], [0.0, 2.005, 0.0], [0.0, 6.015, 0.0], [0.0, 10.024, 0.0], [-2.005, 2.005, 1.418], [-2.005, 6.015, 1.418], [-2.005, 10.024, 1.418], [-6.015, 6.015, 1.418], [-6.015, 10.024, 1.418], [2.005, 6.015, 1.418], [-2.005, 4.01, 2.835], [-2.005, 8.019, 2.835], [-2.005, 12.029, 2.835], [-6.015, 8.019, 2.835], [2.005, 4.01, 2.835], [2.005, 8.019, 2.835], [0.0, 0.0, 4.253], [0.0, 4.01, 4.253], [0.0, 8.019, 4.253], [-4.01, 4.01, 4.253], [-4.01, 8.019, 4.253], [-4.01, 12.029, 4.253], [-0.067, 1.984, 5.675], [-0.023, 6.016, 5.653], [0.039, 10.006, 5.708], [-3.969, 6.027, 5.667], [-3.952, 10.034, 5.684], [-4.001, 14.05, 5.682], [-6.028, 10.051, 6.955], [-5.967, 6.205, 7.055], [-1.99, 6.006, 7.126], [1.977, 6.035, 7.061], [-1.951, 10.173, 7.158], [2.013, 9.789, 7.238], [1.662, 3.981, 8.322], [-1.972, 12.301, 8.59], [-5.776, 8.223, 8.51], [-1.462, 8.13, 8.724], [-2.535, 3.733, 8.728], [2.032, 7.747, 8.791], [-2.06, 5.918, 9.555], [-7.44, 7.815, 10.2], [0.255, 4.88, 10.238], [-4.414, 6.862, 10.297], [-4.954, 11.974, 10.26], [-2.666, 10.649, 10.402], [0.213, 9.909, 10.394], [-0.3, 12.313, 10.375], [0.205, 7.477, 10.415], [-2.807, 13.338, 10.817], [-4.824, 9.384, 10.843], [2.636, 6.429, 10.868], [0.688, 2.332, 10.959], [-2.296, 8.271, 10.968], [-1.777, 3.446, 10.985], [-5.836, 7.354, 12.407], [-0.748, 5.509, 12.452], [1.706, 4.403, 12.433], [-1.267, 10.398, 12.451], [-3.352, 6.224, 12.443], [-0.344, 0.358, 12.496], [1.255, 9.371, 12.502], [-3.818, 11.369, 12.503], [-6.071, 9.86, 13.132], [-4.049, 13.886, 13.145], [-1.048, 7.909, 13.211], [-3.058, 3.839, 13.222], [-1.58, 12.884, 13.185], [1.458, 6.89, 13.205], [-3.569, 8.815, 13.217], [-0.539, 2.909, 13.221], [-5.091, 11.874, 14.789], [-7.057, 7.879, 14.771], [-0.046, 9.882, 14.795], [-2.058, 5.876, 14.792], [-2.568, 10.871, 14.736], [-4.57, 6.85, 14.685], [2.473, 8.888, 14.776], [0.449, 4.899, 14.718], [-2.824, 13.364, 15.556], [-4.816, 9.355, 15.578], [-1.811, 3.359, 15.566], [0.208, 7.37, 15.58], [-4.319, 4.379, 15.566], [-2.288, 8.396, 15.564], [0.711, 2.384, 15.583], [2.709, 6.386, 15.571], [-1.295, 10.384, 17.112], [-3.306, 6.377, 17.1], [-0.289, 0.371, 17.106], [1.712, 4.371, 17.12], [-3.816, 11.375, 17.1], [-5.824, 7.36, 17.101], [1.202, 9.382, 17.12], [-0.806, 5.364, 17.104], [-1.557, 12.888, 17.904], [-3.564, 8.867, 17.905], [-0.543, 2.87, 17.917], [1.454, 6.877, 17.914], [-3.054, 3.873, 17.922], [-1.063, 7.868, 17.925], [-6.059, 9.875, 17.919], [-4.065, 13.891, 17.903], [-2.56, 10.871, 19.445], [-4.562, 6.87, 19.448], [2.456, 8.882, 19.456], [0.452, 4.879, 19.458], [-0.048, 9.877, 19.442], [-2.054, 5.873, 19.457], [-7.065, 7.874, 19.449], [-5.065, 11.892, 19.448], [-4.326, 4.349, 20.253], [-2.317, 8.358, 20.264], [0.694, 2.358, 20.257], [2.698, 6.365, 20.26], [-1.791, 3.384, 20.266], [0.2, 7.396, 20.268], [-4.795, 9.39, 20.261], [-2.808, 13.394, 20.24], [1.221, 9.41, 21.801], [-0.796, 5.382, 21.816], [-5.808, 7.382, 21.772], [-3.798, 11.393, 21.79], [-1.322, 10.369, 21.794], [-3.321, 6.342, 21.798], [-0.304, 0.358, 21.799], [1.693, 4.351, 21.794], [-3.042, 3.87, 22.636], [-1.074, 7.853, 22.675], [-6.034, 9.876, 22.604], [-4.058, 13.917, 22.643], [-0.539, 2.876, 22.62], [1.433, 6.875, 22.592], [-3.554, 8.854, 22.632], [-1.57, 12.896, 22.568]]}}], "notes_on_the_results": {"notes": ["in 1 of its 2 cells the two crystals have mixed, so the interface isn't abrupt: the barrier there is that of the mixed layer found, and not of the contact's own crystal and face, and the interface energy includes the heat of that reaction, as far as this thin cell and short search let it go", "the search could add or remove atoms at the chemical potentials given, as if from a reservoir, and the interface energy includes what that gained; had the two crystals been their only source, with pure elements left over, the same cells would give 1.07 J/m², or less if those elements reacted in turn", "the calculated gap is 0.2 to 0.4 eV narrower than the measured one"]}, "run_times": ["structure search with the learned potential PET-MAD, 4 runs (156 to 210 atoms): 563 to 1,199 s each on 16 vCPUs (AMD EPYC, Intel Xeon).", "r²SCAN relaxation in our DFT code (170 atoms): 370 s on 16 vCPUs (Intel Xeon).", "r²SCAN single point in our DFT code (170 atoms): 503 s on 60 vCPUs (Intel Xeon).", "r²SCAN relaxation in our DFT code (210 atoms): 221 s on 60 vCPUs (Intel Xeon).", "r²SCAN single point in our DFT code (210 atoms): 342 s on 60 vCPUs (AMD EPYC)."]}